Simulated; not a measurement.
{"material": "anatase TiO₂ with 2 La for Ti and 2 interstitial H in 8 formula units, in the lowest arrangement found, stress-free", "wanted": "its permittivity, soft modes and gap, as a capacitor's dielectric", "series": ["anatase TiO₂ with 2 M for Ti and 2 interstitial H in 8 formula units, in the lowest arrangement found, stress-free: M changes", "anatase TiO₂ with 2 La for Ti in 8 formula units, made neutral, in the lowest arrangement found, stress-free: what makes it neutral changes", "anatase TiO₂ with n times 1 La for Ti and 1 interstitial H, in the lowest arrangement found, stress-free: the share changes"], "method": "Plane-wave PAW DFT in VASP 6.6.1 (a patched build, r10), at 0 K and without spin, in a neutral periodic cell, Ti₆La₂H₂O₁₆. It has a cutoff of 600 eV, mostly the GW potentials, a correction for Pulay stress, and 8 k-points, moved a quarter of a step off Γ. The learned potential PET-MAD relaxed all 266 distinct arrangements of the added and missing atoms. It then searched for distortions from 222 shaken starts, and PBEsol relaxed its lowest 6 minima and went on from the lowest. The arrangements had two searches, of which the second and longer favoured symmetric ones, and replaced the first only if PBEsol put it 3 meV per formula unit lower. Each functional relaxed the atoms and the lattice itself, and went on downhill wherever a vibration at Γ was unstable, alone or with a strain, whose stiffness was taken from the learned potential. So only distortions with this cell's period were tried. Force constants are by central differences: along all 75 directions in PBEsol, and along the soft and polar ones (20 in r²SCAN+rVV10 and 20 in the LDA) in the others, with PBEsol's between the rest. Optical permittivities and Born charges are by perturbation theory, which VASP doesn't have for meta-GGAs. So each permittivity that is labelled r²SCAN+rVV10 has that functional's structure and forces, but PBEsol's optical part and Born charges on that structure. For fields of 1 MV/cm, the atoms are relaxed at fixed strain under the field's forces on their zero-field Born charges, with the symmetry that the field leaves. Gaps are on a finer mesh through Γ. A hybrid's is for the r²SCAN+rVV10 structure, as PBEsol's gap there plus the hybrid's change from it on a coarse mesh. The dielectric-dependent hybrid is PBE0 with its share of exact exchange set to 1 over PBEsol's mean optical permittivity there.", "definitions": "Permittivities are relative and at fixed strain, for one domain with classical ions at 0 K, and have no part from moving walls, hopping defects or carriers. a, b and c are the conventional axes of the ideal anatase structure, as this cell deforms them. Where it shears them, values along a, b and c are along the three perpendicular directions that lie nearest to them. A mean is a third of the trace. A numerical range is for every force constant being 0.1 eV/Å² stiffer or softer, and a permittivity is given as over a value where a direction that carries a dipole is too flat to resolve. The permittivity between two fields is the change in electric displacement over the change in field, each applied to the relaxed cell. An axis's soft mode is the lowest transverse vibration that gives at least a tenth of the ions' permittivity along it, or else the one that gives most. Where several give about a tenth, a slight change in the forces can change which that is. A negative frequency is an imaginary one. A polar distortion is one that allows a polarisation which the ions on their ideal sites wouldn't, and may be only a dopant's off-centring. Shifts are from the nearest ideal sites, less the anions' mean shift. Their polarisation has no part from the electrons, and includes that of the atoms that move around a dopant or vacancy, which isn't ferroelectricity. Space groups hold within 0.012 Å, and coordinations are Hoppe's effective ones. A cell's framework is the bonds of the cations on Ti's sites, up to 1.3 times each one's mean length. The cell counts as its phase while it keeps most of the ideal framework's bonds, gains few others, and keeps roughly its shape, so it may be tilted, distorted, or rebuilt around a dopant.", "known_errors": ["Against measurements, where the first method is judged by marks that were set beforehand. In these checks alone, a cell with any polar distortion counts as having a 1/ε of 0, since none of the measured crystals is ferroelectric.", "1/ε of rutile, anatase, SnO₂ and GeO₂ at room temperature, in r²SCAN+rVV10, PBEsol and the LDA: 7 values are off by a mean 27%, 31% and 21%, or with signs −23%, −31% and −19% (mark 20%). That misses.", "1/ε of rutile, titanates and BaZrO₃ under 50 K, in r²SCAN+rVV10, PBEsol and the LDA: 6 values are off by a mean 32%, 49% and 31%, or with signs −27%, −49% and −2.7% (mark 20%). That misses.", "1/ε between undoped oxides or their axes, in r²SCAN+rVV10, PBEsol and the LDA: 20 changes are off by 23%, 24% and 26% of their mean size (mark 50%); the sign is right in 20, 20 and 20 of 20 (mark 80%). That passes. Scored again afterwards, with each polar cell's own permittivity: 20 changes are off by 24%, 26% and 26% of their mean size; the sign is right in 20, 19 and 20 of 20.", "1/ε with doping or alloying, in rutile, perovskites and MgO, where Al in rutile has only a sign, in r²SCAN+rVV10, PBEsol and the LDA: 7 changes are off by 132%, 122% and 136% of their mean size (mark 50%); the sign is right in 8, 5 and 7 of 10 (mark 80%). That misses. Scored again afterwards, with each polar cell's own permittivity: 7 changes are off by 62%, 72% and 63% of their mean size; the sign is right in 8, 6 and 7 of 10.", "SrTiO₃'s permittivity between ±1 MV/cm at room temperature, from a fit that is probably extrapolated, and which of two directions in rutile a field lowers more, in r²SCAN+rVV10, PBEsol and the LDA: 1 value is off by 39%, 54% and 17%, or with signs 39%, 54% and 17% (mark 30%); the sign is right in 1, 1 and 1 of 1 (mark 100%). That misses.", "Undoped oxides' soft modes at room temperature, in r²SCAN+rVV10, PBEsol and the LDA: 11 values are off by a mean 17%, 27% and 15%, or with signs −14%, −27% and −9% (mark 15%). That misses.", "Undoped oxides' lattice constants at room temperature, in r²SCAN+rVV10, PBEsol and the LDA: 12 values are off by a mean 0.2%, 0.3% and 1.2%, or with signs −0.2%, −0.3% and −1.2% (mark 0.5%). That passes.", "Undoped oxides' optical permittivity, which for the first method is PBEsol's on its structure, in r²SCAN+rVV10, PBEsol and the LDA: 7 values are off by a mean 15%, 16% and 15%, or with signs 15%, 16% and 15% (mark 10%). That misses.", "Undoped oxides' gaps, mostly optical ones, in HSE06, the dielectric-dependent hybrid, r²SCAN+rVV10, PBEsol and the LDA: 18 values are off by a mean 8%, 6%, 29%, 42% and 40%, or with signs −2.6%, 3.0%, −29%, −42% and −40% (mark 10%); 11 changes are off by 38%, 20%, 38%, 48% and 43% of their mean size (mark 50%); the sign is right in 10, 11, 10, 9 and 10 of 11 (mark 80%). That passes.", "A ferroelectric cell's permittivity is that of one frozen domain. So a dopant or strain that makes it more polar can lower it here, and yet raise it at room temperature, by bringing the Curie point nearer. No such permittivity has a check against measurements.", "A finer k-mesh moved a soft mode's force constant by up to 0.1 eV/Å² in rutile, anatase and SrTiO₃, which is about 3% of a permittivity of 100, and 30% of one of 1,000. Equivalent axes can differ by as much. Four cases were repeated whole on finer meshes, which moved their gaps by under 1%.", "In the first 63 repeats in Quantum ESPRESSO, with other potentials, PBEsol's 1/ε differed by a median 3%. Soft crystals differed more: KTaO₃'s permittivity was about 330 here and 2,500 there, and BaO's 109 and 75.", "A doped cell is one arrangement, and not an average over them. So the arrangement, and the cell's shape, can decide the sign of a change, and of a trend with the share.", "The learned potential slightly favours polar forms. Of the first 135 cells that were searched again from another seed, two ended lower, by 1 and 4 meV per formula unit. "], "doubts": ["Some of these results are doubtful; see the notes after them."], "static_permittivity_along_a_b_c": {"r²SCAN+rVV10": [25.8, 26.5, 16.4], "PBEsol": [26.9, 26.9, 17.0], "LDA": [25.4, 25.3, 16.2]}, "mean_static_permittivity": {"r²SCAN+rVV10": 22.9, "PBEsol": 23.6, "LDA": 22.3}, "principal_static_permittivities": {"r²SCAN+rVV10": [16.2, 24.7, 27.9], "PBEsol": [16.7, 25.4, 28.7], "LDA": [16.0, 23.8, 27.1]}, "optical_permittivity_along_a_b_c": {"PBEsol on the r²SCAN+rVV10 structure": [5.12, 5.52, 4.9], "PBEsol": [5.13, 5.51, 4.9], "LDA": [5.18, 5.59, 4.97]}, "along a (the most polarisable axis in PBEsol)": {"static_permittivity's_numerical_range": {"r²SCAN+rVV10": [25.5, 26.2], "PBEsol": [26.4, 27.4], "LDA": [25.0, 25.8]}, "permittivity_between_fields_of_±1_MV_per_cm": {"r²SCAN+rVV10": 25.9, "PBEsol": 26.8, "LDA": 25.4}, "polarisation_gained_in_each_field_uC_per_cm2": {"r²SCAN+rVV10": [2.2, 2.2], "PBEsol": [2.28, 2.28], "LDA": [2.16, 2.16]}, "energy_stored_in_each_field_J_per_cm3": {"r²SCAN+rVV10": [1.1, 1.1], "PBEsol": [1.14, 1.14], "LDA": [1.08, 1.08]}}, "soft_mode_along_a_b_c_per_cm": {"r²SCAN+rVV10": [240, 250, 153], "PBEsol": [229, 245, 149], "LDA": [239, 236, 153]}, "its_share_of_the_ions'_permittivity": {"r²SCAN+rVV10": [0.38, 0.25, 0.19], "PBEsol": [0.3, 0.19, 0.23], "LDA": [0.38, 0.12, 0.1]}, "the_cell's_lowest_and_highest_optical_vibration_per_cm": {"PBEsol": [59, 3469]}, "gap_eV": {"r²SCAN+rVV10": 3.0, "PBEsol": 2.6, "LDA": 2.54, "HSE06": 4.17, "dielectric-dependent hybrid": 4.39}, "dielectric-dependent_hybrid's_share_of_exact_exchange": 0.193, "space_group": {"r²SCAN+rVV10": "P-1", "PBEsol": "P-1", "LDA": "P-1"}, "a_b_c_A": {"r²SCAN+rVV10": [3.974, 3.729, 10.916], "PBEsol": [3.976, 3.729, 10.87], "LDA": [3.928, 3.692, 10.804]}, "angles_deg": {"r²SCAN+rVV10": [91.1, 79.3, 94.0], "PBEsol": [91.0, 79.4, 94.1], "LDA": [91.1, 79.4, 94.0]}, "volume_per_formula_unit_A3": {"r²SCAN+rVV10": 39.64, "PBEsol": 39.49, "LDA": 38.4}, "mean_polar_shift_of_Ti_along_a_b_c_A": {"r²SCAN+rVV10": [0.0, 0.0, 0.0], "PBEsol": [0.0, 0.0, 0.0], "LDA": [0.0, 0.0, 0.0]}, "what_explains_them_in_r²SCAN+rVV10": {"by_element": {"Ti": {"mean_bond_A": 1.901, "shortest_bond_A": 1.776, "coordination": 4.9, "largest_shift_A": 0.83, "mean_PBEsol_born_charge_along_a_b_c_e": [5.42, 5.76, 4.63]}, "La": {"mean_bond_A": 2.45, "shortest_bond_A": 2.375, "coordination": 6.8, "largest_shift_A": 0.74, "mean_PBEsol_born_charge_along_a_b_c_e": [4.28, 4.78, 4.81]}, "O": {"largest_shift_A": 1.31, "mean_PBEsol_born_charge_along_a_b_c_e": [-2.62, -2.83, -2.38]}, "H": {"mean_bond_A": 0.973, "shortest_bond_A": 0.973, "coordination": 1.0, "largest_shift_A": 0.77, "mean_PBEsol_born_charge_along_a_b_c_e": [0.45, 0.55, 0.31]}}, "framework's_bonds": {"ideal": 48, "lost": 2, "new": 2}, "valence_edge": {"over_the_mean_potential_at_the_oxygen_cores_eV": 121.99, "elements'_shares": {"O": 0.94}}, "conduction_edge": {"over_the_mean_potential_at_the_oxygen_cores_eV": 124.99, "elements'_shares": {"Ti": 0.97}}}, "changes": {"from": "anatase TiO₂, stress-free", "1000 over the mean static permittivity": {"r²SCAN+rVV10": 22.6, "PBEsol": 23.1, "LDA": 22.5, "methods_agree_on_the_sign": "yes"}, "the permittivity between fields of ±1 MV/cm along the most polarisable axis": {"r²SCAN+rVV10": -31.4, "PBEsol": -35.8, "LDA": -27.7, "methods_agree_on_the_sign": "yes"}, "the gap, in eV": {"r²SCAN+rVV10": 0.45, "PBEsol": 0.46, "LDA": 0.43, "HSE06": 0.48, "dielectric-dependent hybrid": 0.89, "methods_agree_on_the_sign": "yes"}}, "r²SCAN+rVV10_structure": {"cell_A": [[3.818, 3.592, 0.354], [4.088, -3.86, 0.418], [-0.965, 0.077, -10.873]], "fractional_positions": {"Ti": "0.9146 0.4191 0.5363; 0.0420 0.0562 0.9908; 0.2441 0.7365 0.7598; 0.7080 0.1938 0.7592; 0.8354 0.8309 0.2137; 0.5059 0.5135 0.9902", "La": "0.4054 0.9054 0.4873; 0.3446 0.3446 0.2627", "O": "0.1007 0.7109 0.3070; 0.9233 0.5104 0.7468; 0.0060 0.0009 0.8030; 0.6111 0.0028 0.3056; 0.2565 0.3146 0.0231; 0.1389 0.2472 0.4444; 0.4935 0.9354 0.7269; 0.0088 0.0806 0.1597; 0.1361 0.6843 0.5903; 0.2974 0.7905 0.9568; 0.4526 0.4595 0.7932; 0.7412 0.1694 0.5903; 0.8267 0.7396 0.0032; 0.6493 0.5391 0.4430; 0.7440 0.2491 0.9470; 0.6139 0.5657 0.1597", "H": "0.9620 0.6167 0.9884; 0.7880 0.6333 0.7616"}}, "notes_on_the_results": {"doubts": ["The anatase cell is partly rebuilt, since its framework has 2 bonds that the ideal phase lacks."]}, "run_times": ["a search with the learned potential PET-MAD (26 atoms): 338 s on 16 vCPUs (Intel Xeon).", "a search with the learned potential PET-MAD (26 atoms): 556 s on 32 vCPUs (AMD EPYC).", "PBEsol relaxation in VASP, 7 runs (26 atoms): 179 to 1,022 s each on 16 vCPUs (AMD EPYC, Intel Xeon).", "PBEsol forces on displaced atoms in VASP, 4 runs (26 atoms): 911 to 1,849 s each on 16 vCPUs (AMD EPYC, Intel Xeon).", "r²SCAN+rVV10 relaxation in VASP, 2 runs (26 atoms): 719 to 1,441 s each on 16 vCPUs (AMD EPYC, Intel Xeon).", "PBEsol permittivity and Born charges by perturbation theory in VASP, 2 runs (26 atoms): 884 to 1,228 s each on 16 vCPUs (AMD EPYC).", "r²SCAN+rVV10 forces on displaced atoms in VASP, 5 runs (26 atoms): 739 to 1,292 s each on 16 vCPUs (AMD EPYC, Intel Xeon).", "LDA relaxation in VASP (26 atoms): 186 s on 16 vCPUs (Intel Xeon).", "LDA forces on displaced atoms in VASP, 3 runs (26 atoms): 229 to 591 s each on 16 vCPUs (AMD EPYC, Intel Xeon).", "r²SCAN+rVV10 relaxation under constant forces in VASP (26 atoms): 740 s on 16 vCPUs (AMD EPYC).", "r²SCAN+rVV10 levels on a fine mesh in VASP (26 atoms): 481 s on 16 vCPUs (Intel Xeon).", "PBEsol relaxation under constant forces in VASP (26 atoms): 260 s on 16 vCPUs (AMD EPYC).", "PBEsol levels on a fine mesh in VASP, 2 runs (26 atoms): 446 to 462 s each on 16 vCPUs (AMD EPYC).", "LDA permittivity and Born charges by perturbation theory in VASP (26 atoms): 1,094 s on 16 vCPUs (Intel Xeon).", "LDA relaxation under constant forces in VASP (26 atoms): 213 s on 16 vCPUs (AMD EPYC).", "LDA levels on a fine mesh in VASP (26 atoms): 417 s on 16 vCPUs (AMD EPYC).", "HSE06 single point in VASP (26 atoms): 646 s on 32 vCPUs (Intel Xeon).", "dielectric-dependent hybrid single point in VASP (26 atoms): 580 s on 32 vCPUs (AMD EPYC)."]}